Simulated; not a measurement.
{"formula": "Hf2TiPt", "space_group": "P4/mmm", "property": "plasma frequency and Fermi velocity", "method": {"name": "r²SCAN", "program": "The DFT code and BoltzTraP2 26.3.1", "known_error": "In our tests on 28 metals, its plasma frequencies missed the measured ones by 13% in the median and were mostly too high, most of all in the magnets Fe and FeSn, at 1.7 and 2.6 times the measured."}, "notes": ["BoltzTraP2 interpolated the bands from 825 irreducible k-points. The sums over the Fermi surface are at 300 K, without spin–orbit coupling. The plasma frequency is Drude's, unscreened. All electrons are taken to have one mean free path λ, which isn't calculated. Correlations that make electrons heavier are left out.", "These are the figures of the magnetic order that is given, and can change much with that order.", "The remaining notes are on the crystal's structure and ground state.", "r²SCAN can give a metal moments that are too large, or that the real one lacks, and can choose the wrong order."], "values": {"plasma_frequency_eV": 3.31, "rms_fermi_velocity_1e5_m_per_s": 3.69, "resistivity_times_mean_free_path_1e-16_ohm_m2": 17.8, "lowest_plasma_frequency_eV": 3.17, "highest_plasma_frequency_eV": 3.38, "resistivity_times_mean_free_path_along_best_axis_1e-16_ohm_m2": 17.3, "resistivity_times_mean_free_path_along_worst_axis_1e-16_ohm_m2": 18.9}, "structure": {"cell": {"a": 3.381, "c": 6.603}, "sites": [["Hf", "2g", 0, 0, 0.2572], ["Ti", "1c", 0.5, 0.5, 0], ["Pt", "1d", 0.5, 0.5, 0.5]], "relaxed_in": "r²SCAN", "starting_structure": "a calculated one from the Alexandria database"}, "ground_state": {"method": "r²SCAN", "program": "dft", "energy_above_hull_meV_per_atom": 78, "magnetic_order": "antiferromagnetic"}, "notes_on_the_results": {"notes": ["The plasma frequency is 3.38 eV in the ab plane and 3.17 along c, with a root mean square of 3.31. On their own k-mesh, these sums have 0.58 states per eV and atom at the Fermi level.", "The resistivity times λ is 17.3 × 10⁻¹⁶ Ω m² in the ab plane and 18.9 along c, with a harmonic mean of 17.8."]}, "run_times": {"this_property": ["r²SCAN single point with band energies, 8 runs (8 atoms, 1,568 k-points, spin-polarised): from 38 s (bands at 144 k-points) to 85 s (bands at 60 k-points) on 16 vCPUs, summing to 7.7 min.", "BoltzTraP2, band interpolation and Boltzmann transport, 4 runs (8 atoms, 14 bands): from 4 s (60 irreducible k-points) to 8 s (825 irreducible k-points) on 4 vCPUs (Intel Xeon), summing to 21 s.", "Together these used 2.1 vCPU-hours."]}}